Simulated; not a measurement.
{"formula": "C17H15BF2N2O2", "space_group": "P-1", "property": "spin–orbit splittings at the band edges", "method": {"name": "r²SCAN with spin–orbit coupling", "program": "dft", "known_error": "In our tests on 11 semiconductors with no atom heavier than tellurium, r²SCAN's split-off energies were typically 5% under the measured ones (in Carrier and Wei, arXiv:cond-mat/0403409), while its gaps are usually too narrow, and its spin splittings have had only one test against measurement (Sakano et al., arXiv:1205.3005)."}, "notes": ["The bands, and so the gap, were made self-consistent with spin–orbit coupling, with no atom moved.", "The crystal has an inversion, which with time reversal keeps every level twofold, so no band's spins are split.", "Coordinates of k are in the reciprocal axes of the conventional cell."], "caution": "The crystal's structure or ground state is in some doubt; see the notes after the results.", "values": {"r²SCAN_gap_without_the_coupling_eV": 1.95, "r²SCAN_gap_with_the_coupling_eV": 1.95, "valence_top_at": "near k = (0.42, −0.08, 0.33)", "conduction_bottom_at": "zone-boundary point k = (0.5, 0, 0)", "valence_spin_splitting_meV": 0, "valence_spin_splitting_coefficient_α_eV_Å": 0, "conduction_spin_splitting_meV": 0, "conduction_spin_splitting_coefficient_α_eV_Å": 0}, "structure": {"cell": {"a": 7.35, "b": 10.014, "c": 10.939, "alpha": 113.15, "beta": 98.8, "gamma": 91.87}, "sites": [["C", "2i", 0.062, 0.3293, 0.3666], ["C", "2i", 0.0728, 0.2618, 0.4566], ["C", "2i", 0.0813, 0.2503, 0.233], ["C", "2i", 0.1041, 0.1156, 0.4137], ["C", "2i", 0.1129, 0.1049, 0.1901], ["C", "2i", 0.1256, 0.0367, 0.2804], ["C", "2i", 0.1601, 0.8841, 0.2343], ["C", "2i", 0.2437, 0.5698, 0.992], ["C", "2i", 0.2736, 0.4268, 0.9773], ["C", "2i", 0.3048, 0.3256, 0.8574], ["C", "2i", 0.3134, 0.1121, 0.9197], ["C", "2i", 0.3309, 0.1756, 0.8272], ["C", "2i", 0.3306, 0.9666, 0.8862], ["C", "2i", 0.3705, 0.0855, 0.7005], ["C", "2i", 0.3709, 0.8788, 0.7595], ["C", "2i", 0.3906, 0.9387, 0.6657], ["C", "2i", 0.426, 0.6429, 0.611], ["H", "2i", 0.0373, 0.443, 0.3984], ["H", "2i", 0.0549, 0.3218, 0.5601], ["H", "2i", 0.068, 0.3024, 0.1626], ["H", "2i", 0.1112, 0.062, 0.4827], ["H", "2i", 0.1252, 0.0413, 0.0864], ["H", "2i", 0.2434, 0.6015, 0.9076], ["H", "2i", 0.2716, 0.4, 0.0641], ["H", "2i", 0.2848, 0.1785, 0.0186], ["H", "2i", 0.3103, 0.3611, 0.7758], ["H", "2i", 0.314, 0.9162, 0.9557], ["H", "2i", 0.3122, 0.6327, 0.5298], ["H", "2i", 0.3875, 0.1333, 0.6291], ["H", "2i", 0.4189, 0.8722, 0.5666], ["H", "2i", 0.4408, 0.5382, 0.6177], ["H", "2i", 0.4455, 0.3178, 0.4083], ["B", "2i", 0.2122, 0.6673, 0.2483], ["O", "2i", 0.1733, 0.8201, 0.3202], ["O", "2i", 0.3887, 0.7386, 0.739], ["N", "2i", 0.1807, 0.8071, 0.1098], ["N", "2i", 0.2135, 0.6706, 0.1048], ["F", "2i", 0.0734, 0.5683, 0.2442], ["F", "2i", 0.3818, 0.6401, 0.3035]], "relaxed_in": "r²SCAN+rVV10", "starting_structure": "a measured one from the Crystallography Open Database"}, "ground_state": {"method": "r²SCAN+rVV10", "program": "dft", "energy_above_hull_meV_per_atom": 236, "magnetic_order": "none"}, "notes_on_the_results": {"notes": ["Without the coupling, neither edge is a threefold level that lies clear of the other bands, so no split-off energy is given.", "The remaining notes are on the crystal's structure and ground state.", "Its volume ends 8% smaller than in the measured structure from which it began. The calculation leaves out thermal and zero-point expansion.", "In our tests on crystals of molecules, so narrow a gap in r²SCAN+rVV10 was typically 25 to 40% narrower than HSE06's, which may itself be too narrow."]}, "run_times": {"this_property": ["r²SCAN single point, 2 runs (78 atoms): 8 s (18 k-points) and 24 s (60 k-points) on 16 vCPUs (AMD EPYC).", "r²SCAN single point with band energies, 2 runs (78 atoms, 18 k-points): 16 s (bands at 38 k-points) and 50 s (bands at 66 k-points) on 16 vCPUs.", "r²SCAN+SOC single point with band energies (78 atoms, 18 k-points, with a search for the band edges over many further k-points): 31 s on 16 vCPUs (AMD EPYC).", "Together these used 34 vCPU-minutes."]}}